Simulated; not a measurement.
{"series": "Ions by the loss of Et from PHₙEt, in the gas", "what_changes": "the number of H ligands, n", "about": "These values are gathered from the members' own records, and the series may have further members that aren't given here. A pair of members is compared in the methods that have both. The methods disagree on it if two put it in opposite orders, each by more than any stated margin, and it's otherwise too close to tell if one is within that margin. Signs are counted likewise. A percentage is null where the mean size is within the margin. Agreement between methods doesn't show that they're right.", "quantities": [{"quantity": "the threshold at 0 K of dissociative attachment, with the electron on what is lost, in eV", "methods_and_checks": ["A threshold is the least energy that an electron has to bring for the parts at rest, with no barrier or resonance calculated, and a negative one means that the step gives out energy. Single points in PySCF, in a triple-zeta basis with diffuse functions (quadruple zeta for CCSD(T)), on ωB97X-D3(BJ) structures, with a shared spin–orbit shift and, unless the value is vertical, zero-point energy. A member may never have been made. Each ion has the lowest form that any start reached. Other isomers weren't searched for, and may lie lower. Thresholds of attachment aren't checked against measurements."], "members": [{"member": "e⁻ + PEt → P + C2H5⁻", "ωB97M-V": 2.89, "PBE0-D3(BJ)": 3.04, "r²SCAN-D4": 2.95, "B2GP-PLYP-D3(BJ)": 2.88, "CCSD(T)": 2.73}, {"member": "e⁻ + PHEt → PH + C2H5⁻", "ωB97M-V": 3.04, "PBE0-D3(BJ)": 3.12, "r²SCAN-D4": 3.02, "B2GP-PLYP-D3(BJ)": 3.03, "CCSD(T)": 2.93}, {"member": "e⁻ + PH2Et → PH2 + C2H5⁻", "ωB97M-V": 3.21, "PBE0-D3(BJ)": 3.24, "r²SCAN-D4": 3.08, "B2GP-PLYP-D3(BJ)": 3.19, "CCSD(T)": 3.14}], "agreement": {"margin": 0.05, "all methods": {"on_each_member's_sign": {"agree": 3, "disagree": 0}, "on_each_pair's_order": {"agree": 3, "disagree": 0}}, "PBE0-D3(BJ) against ωB97M-V": {"on_each_member's_sign": {"agree": 3, "disagree": 0}, "on_each_pair's_order": {"agree": 3, "disagree": 0}, "mean_difference": 0.0867, "mean_absolute_difference_as_percent_of_the_mean_size": 2.8, "mean_absolute_difference_in_changes_between_members_as_percent_of_their_mean_size": 37.5}, "r²SCAN-D4 against ωB97M-V": {"on_each_member's_sign": {"agree": 3, "disagree": 0}, "on_each_pair's_order": {"agree": 3, "disagree": 0}, "mean_difference": -0.03, "mean_absolute_difference_as_percent_of_the_mean_size": 2.3, "mean_absolute_difference_in_changes_between_members_as_percent_of_their_mean_size": 59.4}, "B2GP-PLYP-D3(BJ) against ωB97M-V": {"on_each_member's_sign": {"agree": 3, "disagree": 0}, "on_each_pair's_order": {"agree": 3, "disagree": 0}, "mean_difference": -0.0133, "mean_absolute_difference_as_percent_of_the_mean_size": 0.4, "mean_absolute_difference_in_changes_between_members_as_percent_of_their_mean_size": 3.1}, "CCSD(T) against ωB97M-V": {"on_each_member's_sign": {"agree": 3, "disagree": 0}, "on_each_pair's_order": {"agree": 3, "disagree": 0}, "mean_difference": -0.113, "mean_absolute_difference_as_percent_of_the_mean_size": 3.7, "mean_absolute_difference_in_changes_between_members_as_percent_of_their_mean_size": 28.1}}}, {"quantity": "the threshold at 0 K of dissociative ionisation, in eV", "methods_and_checks": ["A threshold is the least energy that an electron has to bring for the parts at rest, with no barrier or resonance calculated, and a negative one means that the step gives out energy. Single points in PySCF, in a triple-zeta basis with diffuse functions (quadruple zeta for CCSD(T)), on ωB97X-D3(BJ) structures, with a shared spin–orbit shift and, unless the value is vertical, zero-point energy. A member may never have been made. Each ion has the lowest form that any start reached. Other isomers weren't searched for, and may lie lower. The check that follows covers only the members that are marked as within it. On 16 measured thresholds of dissociative ionisation (of halomethanes, three hydrides and three carbonyls), ωB97M-V is off by a mean of 0.25 eV (2.1%), which passes the limit of 3% that was set beforehand, as do its trends."], "members": [{"member": "e⁻ + PEt → P⁺ + C2H5 + 2 e⁻", "ωB97M-V": 12.89, "PBE0-D3(BJ)": 13.17, "r²SCAN-D4": 13.13, "B2GP-PLYP-D3(BJ)": 12.88, "CCSD(T)": 13.0}, {"member": "e⁻ + PHEt → PH⁺ + C2H5 + 2 e⁻", "ωB97M-V": 12.76, "PBE0-D3(BJ)": 12.98, "r²SCAN-D4": 12.97, "B2GP-PLYP-D3(BJ)": 12.75, "CCSD(T)": 12.84}, {"member": "e⁻ + PH2Et → PH2⁺ + C2H5 + 2 e⁻", "ωB97M-V": 12.65, "PBE0-D3(BJ)": 12.84, "r²SCAN-D4": 12.8, "B2GP-PLYP-D3(BJ)": 12.64, "CCSD(T)": 12.71}], "agreement": {"margin": 0.05, "all methods": {"on_each_member's_sign": {"agree": 3, "disagree": 0}, "on_each_pair's_order": {"agree": 3, "disagree": 0}}, "PBE0-D3(BJ) against ωB97M-V": {"on_each_member's_sign": {"agree": 3, "disagree": 0}, "on_each_pair's_order": {"agree": 3, "disagree": 0}, "mean_difference": 0.23, "mean_absolute_difference_as_percent_of_the_mean_size": 1.8, "mean_absolute_difference_in_changes_between_members_as_percent_of_their_mean_size": 37.5}, "r²SCAN-D4 against ωB97M-V": {"on_each_member's_sign": {"agree": 3, "disagree": 0}, "on_each_pair's_order": {"agree": 3, "disagree": 0}, "mean_difference": 0.2, "mean_absolute_difference_as_percent_of_the_mean_size": 1.6, "mean_absolute_difference_in_changes_between_members_as_percent_of_their_mean_size": 37.5}, "B2GP-PLYP-D3(BJ) against ωB97M-V": {"on_each_member's_sign": {"agree": 3, "disagree": 0}, "on_each_pair's_order": {"agree": 3, "disagree": 0}, "mean_difference": -0.01, "mean_absolute_difference_as_percent_of_the_mean_size": 0.1, "mean_absolute_difference_in_changes_between_members_as_percent_of_their_mean_size": 0.0}, "CCSD(T) against ωB97M-V": {"on_each_member's_sign": {"agree": 3, "disagree": 0}, "on_each_pair's_order": {"agree": 3, "disagree": 0}, "mean_difference": 0.0833, "mean_absolute_difference_as_percent_of_the_mean_size": 0.7, "mean_absolute_difference_in_changes_between_members_as_percent_of_their_mean_size": 20.8}}}, {"quantity": "the threshold at 0 K of dissociative attachment, with the electron on what remains, in eV", "methods_and_checks": ["A threshold is the least energy that an electron has to bring for the parts at rest, with no barrier or resonance calculated, and a negative one means that the step gives out energy. Single points in PySCF, in a triple-zeta basis with diffuse functions (quadruple zeta for CCSD(T)), on ωB97X-D3(BJ) structures, with a shared spin–orbit shift and, unless the value is vertical, zero-point energy. A member may never have been made. Each ion has the lowest form that any start reached. Other isomers weren't searched for, and may lie lower. Thresholds of attachment aren't checked against measurements."], "members": [{"member": "e⁻ + PEt → P⁻ + C2H5", "ωB97M-V": 1.86, "PBE0-D3(BJ)": 1.89, "r²SCAN-D4": 1.75, "B2GP-PLYP-D3(BJ)": 1.88, "CCSD(T)": 1.83}, {"member": "e⁻ + PHEt → PH⁻ + C2H5", "ωB97M-V": 1.78, "PBE0-D3(BJ)": 1.77, "r²SCAN-D4": 1.6, "B2GP-PLYP-D3(BJ)": 1.79, "CCSD(T)": 1.74}, {"member": "e⁻ + PH2Et → PH2⁻ + C2H5", "ωB97M-V": 1.74, "PBE0-D3(BJ)": 1.7, "r²SCAN-D4": 1.52, "B2GP-PLYP-D3(BJ)": 1.74, "CCSD(T)": 1.7}], "agreement": {"margin": 0.05, "all methods": {"on_each_member's_sign": {"agree": 3, "disagree": 0}, "on_each_pair's_order": {"agree": 2, "disagree": 0, "too_close_to_tell": 1}}, "PBE0-D3(BJ) against ωB97M-V": {"on_each_member's_sign": {"agree": 3, "disagree": 0}, "on_each_pair's_order": {"agree": 2, "disagree": 0, "too_close_to_tell": 1}, "mean_difference": -0.00667, "mean_absolute_difference_as_percent_of_the_mean_size": 1.5, "mean_absolute_difference_in_changes_between_members_as_percent_of_their_mean_size": 58.3}, "r²SCAN-D4 against ωB97M-V": {"on_each_member's_sign": {"agree": 3, "disagree": 0}, "on_each_pair's_order": {"agree": 2, "disagree": 0, "too_close_to_tell": 1}, "mean_difference": -0.17, "mean_absolute_difference_as_percent_of_the_mean_size": 9.5, "mean_absolute_difference_in_changes_between_members_as_percent_of_their_mean_size": 91.7}, "B2GP-PLYP-D3(BJ) against ωB97M-V": {"on_each_member's_sign": {"agree": 3, "disagree": 0}, "on_each_pair's_order": {"agree": 2, "disagree": 0, "too_close_to_tell": 1}, "mean_difference": 0.01, "mean_absolute_difference_as_percent_of_the_mean_size": 0.6, "mean_absolute_difference_in_changes_between_members_as_percent_of_their_mean_size": 16.7}, "CCSD(T) against ωB97M-V": {"on_each_member's_sign": {"agree": 3, "disagree": 0}, "on_each_pair's_order": {"agree": 2, "disagree": 0, "too_close_to_tell": 1}, "mean_difference": -0.0367, "mean_absolute_difference_as_percent_of_the_mean_size": 2.0, "mean_absolute_difference_in_changes_between_members_as_percent_of_their_mean_size": 8.3}}}]}